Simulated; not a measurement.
{"formula": "RbKGeSeS2", "space_group": "C2/m", "property": "band gap", "method": {"name": "HSE06, without phonons or spin–orbit coupling, but for the values that name the coupling", "program": "dft", "known_error": "In our tests on 150 semiconductors to which it gave 1 to 4 eV, HSE06 missed the measured gap by 0.3 eV on average, and was up to about 1 eV too narrow in ionic ones."}, "notes": ["HSE06's band edges were sought on its k-mesh, at points where the ground state's bands lie at or near their edges, and where its own levels pointed to a narrower gap. So a place that symmetry doesn't fix is usually taken from those bands, and is only rough.", "Coordinates of k are in the reciprocal axes of the conventional cell."], "structure": {"cell": {"a": 13.35, "b": 6.808, "c": 9.718, "beta": 126.37}, "sites": [["Rb", "4i", 0.207, 0, 0.8313], ["K", "4i", 0.4206, 0, 0.6338], ["Ge", "4i", 0.1224, 0, 0.1874], ["Se", "4i", 0.1136, 0, 0.4159], ["S", "4g", 0, 0.2473, 0], ["S", "4i", 0.3026, 0, 0.2361]], "relaxed_in": "r²SCAN+rVV10", "starting_structure": "a calculated one from the Open Quantum Materials Database"}, "values": {"band_gap_eV": 2.86, "gap_type": "indirect", "valence_top_at": "zone-boundary point k = (1, 0, 0)", "conduction_bottom_at": "zone-boundary point k = (1, 0, −0.5)", "least_direct_gap_eV": 3.1, "least_direct_gap_at": "near k = (0.93, 0, −0.55)", "band_gap_with_spin_orbit_eV": 2.85}, "ground_state": {"method": "r²SCAN+rVV10", "program": "dft", "energy_above_hull_meV_per_atom": 0, "band_gap_eV": 2.17, "magnetic_order": "none"}, "notes_on_the_results": {"notes": ["The gap with spin–orbit coupling is HSE06's, less the 0.01 eV that the coupling takes from the gap in r²SCAN on this structure."]}, "run_times": {"this_property": ["HSE06 single point with band energies (12 atoms, 36 k-points, bands at 4 k-points): 29 s on 16 vCPUs (Intel Xeon).", "r²SCAN single point, 2 runs (12 atoms): 8 s (36 k-points) and 14 s (120 k-points) on 4 vCPUs (AMD EPYC).", "r²SCAN single point with band energies (12 atoms, 36 k-points, bands at 62 k-points): 11 s on 16 vCPUs (Intel Xeon).", "r²SCAN single point with band energies, 2 runs (12 atoms, 36 k-points): 8 s (bands at 11 k-points) and 19 s (bands at 10 k-points) on 4 vCPUs.", "r²SCAN+SOC single point with band energies (12 atoms, 36 k-points, with a search for the band edges over many further k-points): 15 s on 16 vCPUs (Intel Xeon).", "Together these used 18 vCPU-minutes.", "Of these, the runs added for a study of the band edges with spin–orbit coupling (methods run: r²SCAN, r²SCAN+SOC) used 10 vCPU-minutes.", "A calculation may also rest on runs that weren't added for it."]}}